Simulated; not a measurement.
{"formula": "LaNiRhSbAs", "space_group": "P4/nmm", "property": "plasma frequency and Fermi velocity", "method": {"name": "r²SCAN", "program": "The DFT code and BoltzTraP2 26.3.1", "known_error": "In our tests on 28 metals, its plasma frequencies missed the measured ones by 13% in the median and were mostly too high, most of all in the magnets Fe and FeSn, at 1.7 and 2.6 times the measured."}, "notes": ["BoltzTraP2 interpolated the bands from 1680 irreducible k-points. The sums over the Fermi surface are at 300 K, without spin–orbit coupling. The plasma frequency is Drude's, unscreened. All electrons are taken to have one mean free path λ, which isn't calculated. Correlations that make electrons heavier are left out.", "These are the figures of the magnetic order that is given, and can change much with that order."], "caution": "The crystal's structure or ground state is in some doubt; see the notes after the results.", "structure": {"origin_choice": 2, "cell": {"a": 4.41, "c": 9.949}, "sites": [["La", "2c", 0.25, 0.25, 0.2683], ["Ni", "2c", 0.25, 0.25, 0.598], ["Rh", "2a", 0.75, 0.25, 0], ["Sb", "2c", 0.25, 0.25, 0.8547], ["As", "2b", 0.75, 0.25, 0.5]], "relaxed_in": "r²SCAN", "starting_structure": "a calculated one from the Open Quantum Materials Database"}, "values": {"plasma_frequency_eV": 2.79, "rms_fermi_velocity_1e5_m_per_s": 4.15, "resistivity_times_mean_free_path_1e-16_ohm_m2": 29.6, "lowest_plasma_frequency_eV": 2.09, "highest_plasma_frequency_eV": 3.08, "resistivity_times_mean_free_path_along_best_axis_1e-16_ohm_m2": 23.4, "resistivity_times_mean_free_path_along_worst_axis_1e-16_ohm_m2": 63.9, "spin_polarisation_of_current_percent": 27}, "ground_state": {"method": "r²SCAN", "program": "dft", "energy_above_hull_meV_per_atom": 0, "magnetic_order": "ferromagnetic", "kind_of_order_is_decided_in_this_method": false}, "notes_on_the_results": {"notes": ["The plasma frequency is 3.08 eV in the ab plane and 2.09 along c, with a root mean square of 2.79.", "The resistivity times λ is 23.4 × 10⁻¹⁶ Ω m² in the ab plane and 63.9 along c, with a harmonic mean of 29.6.", "The mean plasma frequency is 2.22 eV for the majority spin and 1.69 eV for the minority spin, which add in squares. In these sums the two spins have 0.21 and 0.12 states per eV and atom, with root-mean-square velocities of 4.15 and 4.13 × 10⁵ m/s. With one relaxation time, the current's spin polarisation is 27%, in favour of the majority spin.", "The remaining notes are on the crystal's structure and ground state.", "The magnetic order is undecided, since the lowest states are too close to rank with confidence. DFT often gives a metal weak moments that the real one lacks, so this one's may not be real."]}, "run_times": {"this_property": ["r²SCAN single point with band energies, 11 runs (10 atoms, 512 k-points, spin-polarised): from 23 s (bands at 50 k-points) to 61 s (bands at 660 k-points) on 16 vCPUs (AMD EPYC), summing to 8.3 min.", "BoltzTraP2, band interpolation and Boltzmann transport, 5 runs (10 atoms): from 4 s (12 bands, 50 irreducible k-points) to 22 s (12 bands, 1,680 irreducible k-points) on 4 vCPUs, summing to 52 s.", "Together these used 2.3 vCPU-hours."]}}